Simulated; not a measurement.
{"formula": "C10H10F4N3NbO", "space_group": "Cc", "property": "relaxed structure and formation energy", "method": {"name": "r²SCAN+rVV10", "program": "dft", "known_error": "On molecular and organic crystals with hydrogen in our tests, none with a Hubbard U, it put 14 formation energies 0.1 eV per atom below their measured enthalpies, and made volumes 5% too small, on average. Its competing phases and elements may have used one too. Put on one zero, their energies agreed within 0.13 meV per atom in nine of ten, but about one magnetic run in fifty ended in another state."}, "notes": ["The hull is built from a list of measured and predicted phases of these elements, in the same method. Most of those were relaxed by a learned potential and then loosely by DFT, which in a few left the potential's cell as it was.", "In our tests the cohesive energies of 22 transition metals missed by 0.4 eV per atom on average, and a compound carries its elements' errors in proportion.", "The formation energy leaves out zero-point energy, which matters with so much hydrogen, and in our tests those of compounds rich in N–H bonds lay 0.06 to 0.19 eV per atom below their measured enthalpies.", "An organic compound can lie far above the hull and still keep, since its bonds change only over high barriers.", "The groups are judged by their atoms' distances, and leave out bonds to metals.", "A label such as C1 counts that element's sites, in the structure's order.", "Our list of phases has no other structure of this formula, so none was compared.", "The gap in r²SCAN+rVV10 is typically 20 to 30% too narrow, by our tests."], "values": {"formation_energy_eV_per_atom": -0.734, "energy_above_hull_meV_per_atom": 167, "cohesive_energy_eV_per_atom": 5.15, "band_gap_eV": 2.91, "gap_is_direct": false, "least_direct_gap_eV": 3.14, "density_g_per_cm3": 2.1, "volume_Å3_per_atom": 9.73, "magnetic_order": "none", "covalent_groups_of_non_metals_per_formula_unit": {"C10H10N3": 1}, "dimensions_of_bonding": 1, "is_polar": true, "nearest_neighbours_Å": {"N–H": 1.02, "C–H": 1.08, "C–N": 1.33, "H–F": 1.71, "Nb–O": 1.78, "Nb–F": 1.92}, "neighbours": {"Nb": "2 O at 1.78 and 2.18 Å and 4 F (2 at 1.92, 1 at 1.93 and 1 at 1.97 Å) [NbO₂F₄ octahedron, uneven bonds, angles 82 to 98°]", "C1, C2, C3, C7, C8 and C10": "1 H at 1.08 to 1.09 Å and 2 C at 1.37 to 1.40 Å (C–C–C 118 to 121°)", "C4 and C6": "2 N at 1.33 to 1.39 Å and 1 C at 1.40 Å", "C5 and C9": "1 H at 1.08 to 1.09 Å, 1 N at 1.34 to 1.35 Å and 1 C at 1.37 to 1.38 Å (N–C–C 121 to 123°)", "O": "2 Nb at 1.78 and 2.18 Å (179° apart)", "N1 and N3": "1 H at 1.02 to 1.05 Å and 2 C at 1.35 to 1.39 Å (C–N–C 123 to 128°)", "N2": "2 C at 1.33 and 1.34 Å (118° apart)", "H1, H2, H3, H5, H6, H8, H9 and H10": "1 C at 1.08 to 1.09 Å", "H4": "1 N at 1.02 Å, facing 1 F at 1.71 Å (N–H···F 173°)", "H7": "1 N at 1.05 Å, facing 1 N at 1.75 Å (N–H···N 136°)", "F1, F3 and F4": "1 Nb at 1.92 to 1.93 Å", "F2": "1 H at 1.71 Å (bonded to another atom) and 1 Nb at 1.97 Å"}, "shortest_distances_of_other_pairs_Å": {"Nb–Nb": 3.96}, "lowest_mixture_of_other_formulas": [{"formula": "C", "share_of_atoms": 0.345}, {"formula": "Nb(NH3)3F5", "space_group": "P2_1/c", "share_of_atoms": 0.339, "formation_energy_eV_per_atom": -1.476, "structure_is_by_analogy": true}, {"formula": "NH4F", "space_group": "P-43m", "share_of_atoms": 0.263, "formation_energy_eV_per_atom": -0.962, "structure_is_from": "our own calculations"}, {"formula": "Nb2O5", "space_group": "C2/c", "share_of_atoms": 0.044, "formation_energy_eV_per_atom": -2.932, "structure_is_from": "the Materials Project"}, {"formula": "NbON", "space_group": "P2_1/c", "share_of_atoms": 0.009, "formation_energy_eV_per_atom": -2.054, "structure_is_from": "the Materials Project"}], "energy_above_that_mixture_meV_per_atom": 167}, "structure": {"cell": {"a": 20.163, "b": 3.96, "c": 14.921, "beta": 108.6}, "sites": [["Nb", "4a", -0.0051, 0.1865, -0.0076], ["C", "4a", 0.101, 0.3873, 0.3101], ["C", "4a", 0.1161, 0.4246, 0.7413], ["C", "4a", 0.1554, 0.2746, 0.3884], ["C", "4a", 0.1864, 0.3555, 0.7535], ["C", "4a", 0.2233, 0.3501, 0.3929], ["C", "4a", 0.2664, 0.0663, 0.6836], ["C", "4a", 0.2746, 0.1288, 0.1093], ["C", "4a", 0.3412, 0.2119, 0.1099], ["C", "4a", 0.3895, 0.0806, 0.7556], ["C", "4a", 0.3998, 0.1081, 0.1843], ["O", "4a", 0.4955, 0.137, -0.0073], ["N", "4a", 0.2024, 0.1621, 0.6855], ["N", "4a", 0.2391, 0.4676, 0.8267], ["N", "4a", 0.3243, 0.1627, 0.754], ["H", "4a", 0.0475, 0.323, 0.3032], ["H", "4a", 0.0754, 0.33, 0.6799], ["H", "4a", 0.1442, 0.1249, 0.4425], ["H", "4a", 0.1608, 0.0689, 0.6321], ["H", "4a", 0.2283, 0.2092, 0.0532], ["H", "4a", 0.268, 0.2602, 0.4501], ["H", "4a", 0.3141, 0.308, 0.8067], ["H", "4a", 0.3486, 0.3592, 0.0524], ["H", "4a", 0.4312, 0.1765, 0.8153], ["H", "4a", 0.4519, 0.1768, 0.186], ["F", "4a", 0.0053, 0.1213, 0.8701], ["F", "4a", 0.0969, 0.1355, 0.046], ["F", "4a", 0.3954, 0.374, 0.4367], ["F", "4a", 0.4893, 0.38, 0.6171]], "relaxed_in": "r²SCAN+rVV10", "before_relaxation": {"source": "a measured one from the Crystallography Open Database", "space_group": "Cc", "cell": {"a": 20.208, "b": 3.98, "c": 15.799, "beta": 109.39}, "sites": [["Nb", "4a", 0, 0.159, 0], ["C", "4a", 0.1018, 0.404, 0.312], ["C", "4a", 0.1147, 0.423, 0.7468], ["C", "4a", 0.1633, 0.3078, 0.3884], ["C", "4a", 0.1776, 0.3298, 0.745], ["C", "4a", 0.2263, 0.389, 0.3882], ["C", "4a", 0.2638, 0.048, 0.6783], ["C", "4a", 0.2729, 0.122, 0.1111], ["C", "4a", 0.342, 0.1957, 0.1141], ["C", "4a", 0.3862, 0.084, 0.7542], ["C", "4a", 0.3955, 0.097, 0.1828], ["O", "4a", 0.4971, 0.0978, 0.0016], ["N", "4a", 0.2037, 0.1843, 0.6928], ["N", "4a", 0.2392, 0.435, 0.8203], ["N", "4a", 0.3169, 0.1507, 0.7467], ["H", "4a", 0.0565, 0.3484, 0.3092], ["H", "4a", 0.0761, 0.3627, 0.6978], ["H", "4a", 0.1578, 0.1905, 0.4365], ["H", "4a", 0.1695, 0.1538, 0.6436], ["H", "4a", 0.2346, 0.191, 0.0628], ["H", "4a", 0.2646, 0.3231, 0.4369], ["H", "4a", 0.3086, 0.2639, 0.7884], ["H", "4a", 0.3496, 0.3141, 0.0674], ["H", "4a", 0.4238, 0.1536, 0.8033], ["H", "4a", 0.4407, 0.1484, 0.1841], ["F", "4a", 0.0052, 0.0878, 0.8827], ["F", "4a", 0.096, 0.097, 0.0505], ["F", "4a", 0.397, 0.4085, 0.4456], ["F", "4a", 0.4893, 0.4069, 0.6135]]}}, "measured": ["Measured at an unlisted temperature: a = 20.208 Å, b = 3.980 Å, c = 15.799 Å and β = 109.39° (Journal of the American Chemical Society, 2013; COD 4120259). The relaxed volume is 5.8% smaller. In the measured cell, the relaxed fractional coordinates put every atom but H within 0.23 Å of its measured place, and every H within 0.43 Å. A measured place of H is often rough, above all where it was found with X-rays, which hardly see H and put it too near the atom that it is bonded to. One C atom's nearest C in the measured crystal lies at 1.32 Å, and in the relaxed one those two lie 1.40 Å apart. One Nb atom's nearest O in the measured crystal lies at 1.75 Å, and in the relaxed one those two lie 1.78 Å apart. Either the calculation or the measurement may be at fault, since published coordinates are often much less sure than the cell."], "notes_on_the_results": {"notes": ["DFT reaches this structure both by itself and after a learned potential has taken the relaxation's first steps. No distortion of lower symmetry was looked for, except any that an order of spins or orbitals brings, so the crystal may be unstable against one.", "Its volume ends 6% smaller than in the measured structure from which it began. The calculation leaves out thermal and zero-point expansion.", "Through its 2 O and 4 F, Nb shares corners with 2 Nb (Nb–O–Nb 179°). That count leaves out C and N.", "The strongest bonds, judged by their lengths, form chains and separate C₁₀H₁₀N₃ groups, and the shortest contact between those is H–F at 1.71 Å. Between atoms other than H it is N–F at 2.72 Å.", "The formation energy is relative to bcc Nb, graphite, O₂ molecules, N₂ molecules, H₂ molecules and F₂ molecules.", "The NH₄F in the mixture lies 11 meV per atom below a measured form, which is in space group P6_3mc (COD 2107259).", "No moments survive from a start with parallel spins.", "The band gap is indirect, from the zone-boundary point k = (0.5, 0.5, 0) to the zone-boundary point k = (1, 0, 0). The least direct gap lies at the zone-boundary point k = (1, 0, 0). Here k is in the reciprocal axes of the conventional cell."]}, "run_times": {"relaxation_and_ground_state": ["The learned potential PET-MAD, first guess at the structure, which DFT may not use (58 atoms): 30 s on 4 vCPUs (Intel Xeon).", "r²SCAN+rVV10 single point, 2 runs (58 atoms, 24 k-points, spin-polarised): 25 to 27 s each on 16 vCPUs (AMD EPYC).", "r²SCAN+rVV10 relaxation, 4 runs (58 atoms): from 20 s (15 k-points, 6 steps) to 62 s (24 k-points, 13 steps) on 16 vCPUs (AMD EPYC), summing to 2.7 min.", "r²SCAN+rVV10 single point with band energies, 3 runs (58 atoms, 24 k-points): from 16 s (bands at 10 k-points) to 37 s (bands at 50 k-points) on 16 vCPUs (AMD EPYC), summing to 85 s.", "Together these used 82 vCPU-minutes."]}}